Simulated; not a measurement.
{"formula": "Al3Si2O7(OH)3", "space_group": "P-1", "property": "band gap under pressure", "method": {"name": "r²SCAN, from cells of slightly less and more volume with the shape and atoms relaxed, at 0 K", "program": "dft", "known_error": "In our tests of r²SCAN on nine mostly stiff crystals without moments, the gap's dE/d ln V was on average 1.0 eV from the measured one and its dE/dP 7 meV per GPa, though a soft crystal's error per GPa can be many times that."}, "notes": ["The remaining notes are on the crystal's structure and ground state.", "The gap in r²SCAN is typically 20 to 30% too narrow, by our tests."], "values": {"gap_slope_with_pressure_meV_per_GPa": 48.3, "gap_slope_with_log_volume_eV": -6.54, "least_direct_gap_slope_with_log_volume_eV": -8.01, "hydrostatic_bulk_modulus_GPa": 135}, "structure": {"cell": {"a": 6.096, "b": 7.276, "c": 7.722, "alpha": 64.41, "beta": 88.66, "gamma": 87.02}, "sites": [["Al", "2i", 0.1472, 0.1512, 0.3963], ["Al", "2i", 0.2849, 0.2526, 0.0082], ["Al", "2i", 0.3519, 0.3489, 0.6059], ["H", "2i", 0.1108, 0.5017, 0.1292], ["H", "2i", 0.1979, 0.7668, 0.0127], ["H", "2i", 0.3804, 0.996, 0.8688], ["Si", "2i", 0.1413, 0.7781, 0.2944], ["Si", "2i", 0.3655, 0.7258, 0.7102], ["O", "2i", 0.0697, 0.756, 0.0983], ["O", "2i", 0.0716, 0.282, 0.5636], ["O", "2i", 0.1387, 0.3609, 0.153], ["O", "2i", 0.1587, 0.888, 0.6035], ["O", "2i", 0.2115, 0.011, 0.232], ["O", "2i", 0.2968, 0.4902, 0.772], ["O", "2i", 0.3418, 0.6105, 0.3976], ["O", "2i", 0.3601, 0.1381, 0.8473], ["O", "2i", 0.4265, 0.2174, 0.4404], ["O", "2i", 0.4336, 0.7526, 0.8999]], "relaxed_in": "r²SCAN", "starting_structure": "a measured one from the Crystallography Open Database"}, "ground_state": {"method": "r²SCAN", "program": "dft", "energy_above_hull_meV_per_atom": 11, "band_gap_eV": 6.53, "magnetic_order": "none"}, "notes_on_the_results": {"notes": ["With 2% less and more volume (steps of 0.02 in ln V), and the shape and atoms relaxed, the pressure changes by +2.84 and −2.57 GPa, which is a bulk modulus of 135 GPa. Each 1% of volume changes a by 0.38%, b by 0.31% and c by 0.35%, and the angles too.", "The r²SCAN gap changes by +131 meV when squeezed and by −130 meV when stretched, so dE/d ln V is −6.54 eV and dE/dP is 48.3 meV per GPa.", "The least direct gap changes by +157 meV when squeezed and by −163 meV when stretched, so its dE/d ln V is −8.01 eV and its dE/dP is 59.2 meV per GPa.", "The remaining notes are on the crystal's structure and ground state.", "The crystal's relaxation began in space group P1 with 36 atoms in the primitive cell, and ended within 0.03 Å of the higher symmetry of space group P-1."]}, "run_times": {"this_property": ["r²SCAN relaxation in a fixed cell, 9 runs (36 atoms, 120 k-points): from 29 s (1 step) to 3.3 min (7 steps) on 16 vCPUs, summing to 14 min.", "r²SCAN single point with band energies, 3 runs (36 atoms, 36 k-points, bands at 37 k-points): 9 to 12 s each on 16 vCPUs (AMD EPYC), summing to 32 s.", "Together these used 3.7 vCPU-hours."]}}